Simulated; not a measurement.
{"formula": "RbCaNdCl6", "space_group": "P-31c", "property": "effective masses", "method": {"name": "r²SCAN+rVV10 without spin–orbit coupling or phonons, as the bare bands' conductivity masses, averaged over each edge's carriers at 300 K", "program": "Our DFT code and BoltzTraP2 26.3.1"}, "notes": ["A carrier's mass is the harmonic mean over directions.", "The distance to the next band is the least at one k-point, among the states within 0.1 eV of the edge.", "Real 4f levels, which are left out, can lie within the gap, and then take the place of a band edge.", "Coordinates of k are in the reciprocal axes of the conventional cell.", "The remaining notes are on the crystal's structure and ground state.", "Nd is calculated as trivalent, with its 4f electrons held in the core, so their moment and levels are left out. Its PAW file is pslibrary's, regenerated with an added f projector that was set by agreement with VASP.", "The gap in r²SCAN+rVV10 is usually too narrow, but the 4f levels that are left out, above all Pr's and Tb's, can really lie inside a wide gap, and make the real one narrower still."], "caution": "Some of these results are doubtful; see the notes after them.", "structure": {"cell": {"a": 7.196, "c": 13.357}, "sites": [["Rb", "2b", 0, 0, 0], ["Ca", "2c", "1/3", "2/3", 0.25], ["Nd", "2d", "2/3", "1/3", 0.25], ["Cl", "12i", -0.0016, 0.3756, 0.6345]], "relaxed_in": "r²SCAN+rVV10", "starting_structure": "a calculated one from the Alexandria database"}, "values": {"electron_mass_mₑ": 6.6, "electron_masses_by_direction_mₑ": {"in the ab plane": 5.0, "along c": 18}, "electron_density_of_states_mass_mₑ": 13, "effective_density_of_conduction_states_at_300_K_per_cm3": 1.1e+21, "conduction_bottom_at": "M", "distance_to_the_next_conduction_band_eV": 0.0, "hole_mass_mₑ": 5.7, "hole_masses_by_direction_mₑ": {"in the ab plane": 13, "along c": 2.6}, "hole_density_of_states_mass_mₑ": 12, "effective_density_of_valence_states_at_300_K_per_cm3": 1.1e+21, "valence_top_at": "near k = (0.17, 0.11, 0)", "distance_to_the_next_valence_band_eV": 0.0}, "ground_state": {"method": "r²SCAN+rVV10", "program": "our DFT code", "energy_above_hull_meV_per_atom": 60, "magnetic_order_without_4f_moments": "none"}, "notes_on_the_results": {"on_the_method": {"known_error": "We have no test on bands as narrow as its electrons' and holes', whose masses depend strongly on the functional, and whose real carriers often hop as small polarons."}}, "run_times": {"this_property": ["Our DFT code, r²SCAN+rVV10 single point with band energies, 5 runs (18 atoms, 32 k-points): from 14 s (bands at 17 k-points) to 66 s (bands at 320 k-points) on 16 vCPUs (Intel Xeon), summing to 3.5 min.", "Our DFT code, r²SCAN+rVV10 single point with band energies, 2 runs (18 atoms, 32 k-points): 14 s (bands at 1 k-point) and 16 s (bands at 6 k-points) on 4 vCPUs (Intel Xeon).", "BoltzTraP2, band interpolation and Boltzmann transport (18 atoms, 21 bands, 345 irreducible k-points): 13 s on 4 vCPUs (AMD EPYC).", "Together these used 58 vCPU-minutes."]}}